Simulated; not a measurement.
{"formula": "BaHgO2", "space_group": "P6_322", "property": "effective masses", "method": {"name": "r²SCAN without spin–orbit coupling or phonons, as the bare bands' conductivity masses, averaged over each edge's carriers at 300 K", "program": "The DFT code and BoltzTraP2 26.3.1", "known_error": "In our tests against HSE06 with spin–orbit coupling, r²SCAN's mean masses were 8% off for the electrons of 12 semiconductors and 13% off for the holes of nine, which were mostly too light."}, "notes": ["A carrier's mass is the harmonic mean over directions.", "The distance to the next band is the least at one k-point, among the states within 0.1 eV of the edge.", "Spin–orbit coupling on its heavy atoms can change the masses markedly.", "Coordinates of k are in the reciprocal axes of the conventional cell.", "The remaining notes are on the crystal's structure and ground state.", "A real form can lie above another if it is made at high pressure or temperature. DFT can also misrank two forms, as r²SCAN puts rutile above anatase, and hcp Co above bcc.", "The gap in r²SCAN is typically 20 to 30% too narrow, by our tests."], "values": {"electron_mass_mₑ": 0.59, "electron_masses_by_direction_mₑ": {"in the ab plane": 0.8, "along c": 0.38}, "electron_density_of_states_mass_mₑ": 0.6, "effective_density_of_conduction_states_at_300_K_per_cm3": 1.2e+19, "conduction_bottom_at": "Γ", "distance_to_the_next_conduction_band_eV": 0.26, "hole_mass_mₑ": 2.5, "hole_masses_by_direction_mₑ": {"in the ab plane": 3.9, "along c": 1.4}, "hole_density_of_states_mass_mₑ": 4.4, "effective_density_of_valence_states_at_300_K_per_cm3": 2.4e+20, "valence_top_at": "near k = (0, 0, 0.42)", "distance_to_the_next_valence_band_eV": 0.0}, "structure": {"cell": {"a": 6.843, "c": 12.529}, "sites": [["Ba", "2a", 0, 0, 0], ["Ba", "4f", "1/3", "2/3", 0.0334], ["Hg", "6h", 0.8254, 0.6508, 0.25], ["O", "12i", 0.0377, 0.3509, 0.6109]], "relaxed_in": "r²SCAN", "starting_structure": "a calculated one from the Materials Project"}, "ground_state": {"method": "r²SCAN", "program": "dft", "energy_above_hull_meV_per_atom": 48, "magnetic_order": "none"}, "notes_on_the_results": {"notes": ["The remaining notes are on the crystal's structure and ground state.", "The crystal lies 48 meV per atom above another structure of this formula, one from the Materials Project in space group R-3m."]}, "run_times": {"this_property": ["r²SCAN single point with band energies, 6 runs (24 atoms, 32 k-points): from 13 s (bands at 21 k-points) to 1.8 min (bands at 320 k-points) on 16 vCPUs, summing to 5.8 min.", "r²SCAN single point with band energies (24 atoms, 32 k-points, bands at 1 k-point): 17 s on 4 vCPUs (AMD EPYC).", "BoltzTraP2, band interpolation and Boltzmann transport (24 atoms, 13 bands, 315 irreducible k-points): 17 s on 4 vCPUs (AMD EPYC).", "Together these used 95 vCPU-minutes."]}}